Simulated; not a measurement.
{"formula": "CoNi2Pt", "space_group": "I-4m2", "property": "Bader charges", "method": {"name": "r²SCAN, with Bader's analysis of the density", "program": "our DFT code", "known_error": "In our tests on over 100 crystals, our DFT code's and VASP's mean charges of an element differed by 0.01 e in the median, and by about 0.3 e at most, in perchlorates, where our DFT code's match a calculation with all the electrons."}, "notes": ["A Bader charge is not an oxidation state: in a salt it's usually smaller, and in an alloy it also counts how the atoms share the space.", "Our own script averages the atoms' charges, and gives any maximum of the density on a bond between two like atoms of a non-metal or metalloid to those atoms.", "Electrons between the atoms, as in an electride, count as an atom's unless the density has a maximum there.", "The values leave out spin–orbit coupling.", "The remaining notes are on the crystal's structure and ground state.", "r²SCAN puts the magnetic metals Cr, Fe and Co too low in energy beside many of their compounds, so one that has been made can seem unstable, most of all where that element is among its competing phases.", "r²SCAN can give a metal moments that are too large, or that the real one lacks, and can choose the wrong order."], "structure": {"cell": {"a": 3.635, "c": 7.239}, "sites": [["Co", "2a", 0, 0, 0], ["Ni", "2b", 0, 0, 0.5], ["Ni", "2c", 0, 0.5, 0.25], ["Pt", "2d", 0, 0.5, 0.75]], "relaxed_in": "r²SCAN", "starting_structure": "a calculated one from the Alexandria database"}, "values": {"mean_charges_e": {"Co": 0.44, "Ni": 0.17, "Pt": -0.78}, "mean_basin_volumes_Å3": {"Co": 10.1, "Ni": 10.4, "Pt": 16.9}}, "ground_state": {"method": "r²SCAN", "program": "our DFT code", "energy_above_hull_meV_per_atom": 19, "magnetic_order": "ferromagnetic"}, "run_times": {"this_property": ["Our DFT code, r²SCAN single point with Bader charges (4 atoms, 4,500 k-points, spin-polarised): 2.4 min on 4 vCPUs (AMD EPYC)."]}}